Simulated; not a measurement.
{"formula": "Sc5Zr4Zn", "space_group": "P4/mmm", "property": "plasma frequency and Fermi velocity", "method": {"name": "r²SCAN", "program": "The DFT code and BoltzTraP2 26.3.1", "known_error": "In our tests on 28 metals, its plasma frequencies missed the measured ones by 13% in the median and were mostly too high, most of all in the magnets Fe and FeSn, at 1.7 and 2.6 times the measured."}, "notes": ["BoltzTraP2 interpolated the bands from 600 irreducible k-points. The sums over the Fermi surface are at 300 K, without spin–orbit coupling. The plasma frequency is Drude's, unscreened. All electrons are taken to have one mean free path λ, which isn't calculated. Correlations that make electrons heavier are left out.", "These are the figures of the magnetic order that is given, and can change much with that order."], "caution": "The crystal's structure or ground state is in some doubt; see the notes after the results.", "values": {"plasma_frequency_eV": 2.6, "rms_fermi_velocity_1e5_m_per_s": 2.4, "resistivity_times_mean_free_path_1e-16_ohm_m2": 19.3, "lowest_plasma_frequency_eV": 1.42, "highest_plasma_frequency_eV": 3.03, "resistivity_times_mean_free_path_along_best_axis_1e-16_ohm_m2": 14.5, "resistivity_times_mean_free_path_along_worst_axis_1e-16_ohm_m2": 57.6, "spin_polarisation_of_current_percent": 4}, "structure": {"cell": {"a": 3.225, "c": 21.858}, "sites": [["Sc", "1a", 0, 0, 0], ["Sc", "2g", 0, 0, 0.2089], ["Sc", "2g", 0, 0, 0.4179], ["Zr", "2h", 0.5, 0.5, 0.1049], ["Zr", "2h", 0.5, 0.5, 0.3151], ["Zn", "1d", 0.5, 0.5, 0.5]], "relaxed_in": "r²SCAN", "starting_structure": "a calculated one from the Alexandria database"}, "ground_state": {"method": "r²SCAN", "program": "dft", "energy_above_hull_meV_per_atom": 56, "magnetic_order": "ferrimagnetic", "kind_of_order_is_decided_in_this_method": false}, "notes_on_the_results": {"notes": ["The plasma frequency is 3.03 eV in the ab plane and 1.42 along c, with a root mean square of 2.60.", "The resistivity times λ is 14.5 × 10⁻¹⁶ Ω m² in the ab plane and 57.6 along c, with a harmonic mean of 19.3.", "The mean plasma frequency is 1.88 eV for the majority spin and 1.80 eV for the minority spin, which add in squares. In these sums the two spins have 0.40 and 0.62 states per eV and atom, with root-mean-square velocities of 2.77 and 2.12 × 10⁵ m/s. With one relaxation time, the current's spin polarisation is 4%, in favour of the majority spin.", "The remaining notes are on the crystal's structure and ground state.", "DFT often gives a metal weak moments that the real one lacks, so this one's may not be real."]}, "run_times": {"this_property": ["r²SCAN single point with band energies, 7 runs (10 atoms, 484 k-points, spin-polarised): from 30 s (bands at 56 k-points) to 59 s (bands at 320 k-points) on 16 vCPUs (AMD EPYC), summing to 5.2 min.", "BoltzTraP2, band interpolation and Boltzmann transport, 4 runs (10 atoms, 28 bands): from 6 s (240 irreducible k-points) to 12 s (600 irreducible k-points) on 4 vCPUs (AMD EPYC), summing to 35 s.", "Together these used 86 vCPU-minutes."]}}